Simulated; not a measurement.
{"formula": "YSc2Cu", "space_group": "Cmcm", "property": "a calculation that gave no result", "of": {"calculation": "the spins' linear response", "settings": {"transition": "Néel", "functional": "r2SCAN"}}, "method": {"name": "the spins' linear response, for the crystal as relaxed in r²SCAN", "program": "dft"}, "caution": "The crystal's structure or ground state is in some doubt; see the notes after the results.", "structure": {"cell": {"a": 4.683, "b": 11.025, "c": 7.18}, "sites": [["Y", "4c", 0, 0.0526, 0.25], ["Sc", "8f", 0, 0.345, 0.038], ["Cu", "4c", 0, 0.7942, 0.25]], "relaxed_in": "r²SCAN", "starting_structure": "a calculated one from the Alexandria database"}, "ground_state": {"method": "r²SCAN", "program": "dft", "energy_above_hull_meV_per_atom": 39, "magnetic_order": "antiferromagnetic"}, "notes_on_the_results": {"notes": ["The calculation in r²SCAN gave no ordering temperature. The response couldn't be completed, as happens where a moment dies on the finer mesh or the state is unstable, so there are no values.", "The remaining notes are on the crystal's structure and ground state.", "Only some starts reach its moments, and DFT often gives such a metal moments that the real one lacks, so this one's may not be real."]}, "run_times": {"this_calculation": ["r²SCAN single point (16 atoms, 40 k-points, spin-polarised, light settings): 28 s on 4 vCPUs (AMD EPYC).", "r²SCAN single point with exchange couplings, stopped by an error (16 atoms, 288 k-points, spin-polarised): 4.4 min on 16 vCPUs (AMD EPYC).", "Together these used 72 vCPU-minutes."]}}